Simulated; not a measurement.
{"title": "Diffusion of Sn through Ni₂Si, by Ni vacancies", "series": ["Guests in Ni₂Si, on the Ni site", "Sn in silicides, on a metal's site"], "method": "Plane-wave PAW DFT in our DFT code, in a neutral periodic cell of the ideal crystal, of fixed size, at 0 K, with no zero-point energy or spin–orbit coupling. The learned potential PET-OMat-S 1.0 proposed starting structures, and gives none of the values. r²SCAN relaxed them with quicker settings: a 2×2×2 k-mesh, a smearing of 0.2 eV, coarser grids, larger cores for a host's late metals, and plane waves that fade out around 390 eV. r²SCAN's energies are single points at those structures, on a 7×7×6 mesh (interpolated from a coarser one) with that cutoff at 510 eV and a search for lower electronic and magnetic states, and are extrapolated from a smearing of 0.1 eV to none. PBEsol, RPBE and optB86b-vdW gave single points on the coarse mesh, with spin only where r²SCAN has moments and with those structures stretched to each one's own lattice, and take r²SCAN's correction for the mesh.", "search": "The potential found 49 forms and tried 122 paths between them. r²SCAN then made 37 relaxations, screened the saddles that could matter by single points, and made 16 climbing-image elastic bands, from bent starts. No saddle's vibrations were calculated. The search allows one vacancy, within 4.6 Å of the guest, and at most one host atom on a wrong site, so it leaves out clusters of vacancies. This is diffusion through the perfect lattice, while in a real film grain boundaries are often much faster.", "definitions": "The migration barrier is the highest saddle of the lowest path found on which the guest can travel without end, over the defect's lowest form. The pair has to travel as a whole, so the vacancy must also get round the guest, or leave it and come back. A binding energy is positive where the two attract. The activation energies are the highest saddle over the lone guest on its site, with and without the cost of making the vacancy, and hold at low temperature while few guests are paired. But where a vacancy costs less than the binding energy, most guests on these sites are paired in equilibrium, so the one with equilibrium vacancies counts from the pair, and equals the migration barrier. Clusters aren't allowed for. A guest that prefers another sort of site has to pay that difference too. A removed host atom goes to a reservoir at either of two limits. Each is where the host meets that pure element (face-centred cubic Ni; diamond-cubic Si) or, if that comes first, where the other element's vacancies cost nothing. Each method has its own limits, which are named as in r²SCAN. These are outer bounds, which ignore antisites, the host's other compounds and any that the guest would form. A relaxation volume is by how much the defect would swell the crystal at a fixed shape (which the bulk modulus also assumes), and directions are on the conventional cell's three axes.", "known_errors": "Against measurements, the main method's activation energies with equilibrium vacancies, taken at a pure element's chemical potential or midway between the two and not at these records' narrower limits, were 51% off on average (2.25 eV, and at worst 101% too high, for Mo in MoSi₂) for 10 cases in TiC, ZrC, NbC, NiAl, MoSi₂, TiSi₂, CoSi₂ and TiN, and 9 were too high. That misses our mark for the values. The other functionals erred alike. The cell's size and the search's limits explain a part. The rest, which wasn't tested, is probably that real samples are off stoichiometry, and diffuse by clusters of defects or along boundaries. So diffusion in a real film may be many decades faster. The barrier wasn't checked apart from the other terms. In tests, a final mesh 1.6 times as dense moved 9 barriers by 0.01 eV on average (0.4% of their size, and 0.03 eV at most), and 21 vacancies' formation energies by 0.03 eV on average (1.4% of their size, and 0.13 eV at most). Cells of twice the size moved 14 barriers by 0.09 eV on average (3.0% of their size, and 0.39 eV at most), and 12 vacancies' formation energies by 0.07 eV on average (2.3% of their size, and 0.29 eV at most). VASP in our DFT code's place moved 7 barriers by 0.01 eV on average (0.3% of their size, and 0.02 eV at most), and 4 vacancies' formation energies by 0.01 eV on average (0.3% of their size, and 0.02 eV at most). The search can miss a lower path or form. Of 53 routes that a test searched again, twice as hard and with other potentials, 4 ended with a saddle or a resting form over 0.1 eV lower, and 2 with one that much higher, by up to 23% of the barrier. Binding energies are less sure in proportion. The denser mesh moved 7 of them by 0.03 eV on average (9% of their size, and 0.06 eV at most), and the larger cells moved 10 by 0.04 eV (10%, and 0.14 eV at most).", "doubts": ["Some of these results are doubtful; see the notes after them."], "host": {"name": "Ni₂Si", "structure": "Co₂Si type", "space_group": "Pnma (62)", "r²SCAN lattice constants, Å": [4.93, 3.698, 7.01], "r²SCAN bulk modulus, GPa": 219, "supercell": "96 sites, at least 10.19 Å from their images", "formation energy, eV per atom": {"r²SCAN": -0.53, "PBEsol": -0.62, "RPBE": -0.51, "optB86b-vdW": -0.54}, "r²SCAN mean Bader charges, e": {"Ni": -0.28, "Si": 0.56}, "r²SCAN chemical potentials, in eV from the pure elements'": {"Ni-rich": {"Ni": 0.0, "Si": -1.58}, "Si-rich": {"Ni": -0.79, "Si": 0.0}}}, "values": {"migration barrier, eV": {"r²SCAN": 1.37, "PBEsol": 1.54, "RPBE": 1.19, "optB86b-vdW": 1.35}, "vacancy's formation energy, eV": {"against pure Ni": {"r²SCAN": 1.15, "PBEsol": 1.26, "RPBE": 1.13, "optB86b-vdW": 1.16}, "Ni-rich": {"r²SCAN": 1.15, "PBEsol": 1.26, "RPBE": 1.13, "optB86b-vdW": 1.16}, "Si-rich": {"r²SCAN": 0.36, "PBEsol": 0.32, "RPBE": 0.36, "optB86b-vdW": 0.36}}, "activation energy with equilibrium vacancies, eV": {"Ni-rich": {"r²SCAN": 2.05, "PBEsol": 2.26, "RPBE": 1.85, "optB86b-vdW": 2.02}, "Si-rich": {"r²SCAN": 1.37, "PBEsol": 1.54, "RPBE": 1.19, "optB86b-vdW": 1.35}}, "binding energy of the lowest pair, eV": {"r²SCAN": 0.48, "PBEsol": 0.54, "RPBE": 0.46, "optB86b-vdW": 0.5}, "activation energy at a fixed concentration of vacancies, eV": {"r²SCAN": 0.89, "PBEsol": 1.0, "RPBE": 0.72, "optB86b-vdW": 0.85}, "the path's highest hop that moves the guest": {"in which": "the guest moves 2.21 Å", "its top over the lowest pair, eV": {"r²SCAN": 1.08, "PBEsol": 1.17, "RPBE": 0.85, "optB86b-vdW": 0.99}}, "directions": "That barrier is for travel along [0 1 0] or any equivalent. A vacancy that goes further than 4.6 Å from the guest wasn't tried, and might open more directions at that barrier.", "migration barrier within the (0 0 1) plane or any equivalent (an upper bound), eV": {"r²SCAN": 1.45, "PBEsol": 1.54, "RPBE": 1.3, "optB86b-vdW": 1.42}, "migration barrier in all three dimensions (an upper bound), eV": {"r²SCAN": 1.51, "PBEsol": 1.66, "RPBE": 1.34, "optB86b-vdW": 1.49}, "agreement": "r²SCAN, PBEsol, RPBE and optB86b-vdW put the migration barrier from 1.19 to 1.54 eV, a spread of 26% of r²SCAN's value."}, "rates": {"about": "Each is log₁₀ of a rate in s⁻¹, as ν exp(−E/kT) with that functional's energy. ν is 3.2 THz, the frequency in a sine-shaped well of the limiting hop's r²SCAN height, length and mass. That leaves out the entropy and the number of equivalent hops, which can add two or more decades, and an error of 0.1 eV is 0.75 decades at 400 °C.", "one pair's passages over the highest saddle": {"100 °C": {"r²SCAN": -6.0, "PBEsol": -8.3, "RPBE": -3.5, "optB86b-vdW": -5.8}, "400 °C": {"r²SCAN": 2.2, "PBEsol": 1.0, "RPBE": 3.6, "optB86b-vdW": 2.4}, "800 °C": {"r²SCAN": 6.1, "PBEsol": 5.3, "RPBE": 6.9, "optB86b-vdW": 6.1}}}, "the lowest form, in r²SCAN": {"form": "The guest is on a site of Ni, 0.16 Å from its centre. Empty site: Ni (4.4 Å from the guest).", "guest's nearest atoms' distances, Å": {"Ni": [2.55, 2.56, 2.56, 2.57, 2.6, 2.61, 2.65, 2.74], "Si": [2.63, 2.67, 2.75, 2.81, 2.81, 3.22]}, "guest's Bader charge, e": 0.58, "guest's Bader volume, Å³": 14.4, "guest's moment, μB": 0.0, "relaxation volume, Å³": 7.2, "atoms around the guest (x y z from it, Å)": "Ni 1.57 -1.69 -1.10; Ni -2.48 0.20 0.61; Ni -1.05 -1.76 1.54; Ni 0.77 0.12 2.45; Ni -1.82 0.11 -1.85; Ni 2.54 0.13 0.60; Si -1.34 2.13 -0.74; Ni 1.46 1.94 -1.05; Si 1.43 -1.83 1.33; Ni -0.97 2.01 1.58; Si 1.11 0.16 -2.51; Si -1.43 -2.15 -1.12; Si 1.39 2.07 1.31; Si -1.53 0.14 2.83; Ni -0.28 -1.64 -2.96"}, "the highest saddle, in r²SCAN": {"on a hop in which": "an atom of Ni moves 2.52 Å", "that atom's nearest atoms' distances, Å": {"Si": [2.21, 2.22, 2.24], "Ni": [2.56, 2.6, 2.6, 2.83], "Sn": [2.67]}, "guest's nearest atoms' distances, Å": {"Ni": [2.52, 2.58, 2.6, 2.61, 2.66, 2.67, 2.69, 2.79], "Si": [2.58, 2.59, 2.63, 2.64, 3.12]}, "guest's Bader charge, e": 0.43, "guest's Bader volume, Å³": 15.2, "guest's moment, μB": 0.0, "relaxation volume, Å³": 13.3, "atoms around the guest (x y z from it, Å)": "Ni -0.40 0.28 -2.47; Ni -0.84 -1.69 1.75; Si 1.18 -1.94 -1.22; Si -2.48 0.28 0.70; Ni -1.54 1.96 -0.72; Ni 1.66 -1.67 1.11; Si 0.88 2.14 -1.24; Si 0.37 0.15 2.60; Ni 2.05 0.16 -1.69; Ni -2.23 -0.97 -1.11; Ni 1.61 1.89 1.04; Ni -0.83 1.99 1.77; Si 3.08 0.15 0.52"}, "path": {"about": "Energies here are r²SCAN's with the quicker settings, over form A, which is the lowest with the final ones. These hops can be repeated without end, and each round advances the guest by 1.85 Å along [0 1 0] on average.", "forms": {"A": {"energy, eV": 0.0, "form": "The guest is on a site of Ni, 0.16 Å from its centre. Empty site: Ni (4.4 Å from the guest)."}, "B": {"energy, eV": 0.59, "form": "The guest is on a site of Ni, 0.23 Å from its centre. Empty site: Ni (2.4 Å from the guest)."}, "C": {"energy, eV": 0.66, "form": "The guest is on a site of Ni, 0.13 Å from its centre. Empty site: Ni (3.5 Å from the guest)."}}, "hops": [{"from": "B", "to": "C", "in which": "an atom of Ni moves 2.52 Å", "top, eV": 1.37}, {"from": "C", "to": "B", "in which": "an atom of Ni moves 2.52 Å", "top, eV": 1.37}, {"from": "B", "to": "B", "in which": "the guest moves 2.21 Å", "top, eV": 1.1}]}, "notes_on_the_results": {"doubts": ["A host atom's hop limits the path, and atoms can take wrong sites well under its top. Cycles with two host atoms on wrong sites weren't tried, so the barrier is an upper bound."]}, "run_times": ["r²SCAN relaxation of the perfect supercell, in our DFT code (96 atoms): 31 s on 16 vCPUs (AMD EPYC).", "r²SCAN single points at the full cutoff, on the fine mesh with a search for lower electronic states, and on the coarse mesh, in our DFT code, 15 runs (95 to 96 atoms): 29 to 40 s each on one H100.", "single points in PBEsol, RPBE, optB86b-vdW, in our DFT code, 4 runs (95 to 96 atoms): 9 to 48 s each on one H100.", "relaxations of a reference crystal or molecule in each functional, in our DFT code, 8 runs (1 to 12 atoms): 6 to 52 s each on 8 vCPUs (AMD EPYC).", "a search for forms and paths with the learned potential PET-OMat-S 1.0, which only proposes structures (95 atoms): 511 s on 8 vCPUs (AMD EPYC).", "a stretch of the search for the lowest path, which is many r²SCAN relaxations and elastic bands, in our DFT code (95 atoms): 243 s on one H100.", "a search for single sites' forms with the learned potential PET-OMat-S 1.0, which only proposes structures, 2 runs (95 to 96 atoms): 115 to 501 s each on 4 vCPUs (AMD EPYC).", "r²SCAN relaxations of one site, in our DFT code, 2 runs (95 to 96 atoms): 77 to 171 s each on 8 vCPUs (AMD EPYC)."]}